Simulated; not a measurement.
{"formula": "Ba2SrSnO", "space_group": "Imma", "property": "optical response and colour of a metal", "method": {"name": "r²SCAN+rVV10", "program": "dft", "known_error": "In our tests on 21 metals, its reflectance near 633 nm missed the measured one by 4 percentage points in the median, but by 19 to 28 in copper, TiN and AuAl₂, and in an earlier test by 38 in VN."}, "notes": ["The spectrum is that of independent particles, without local fields or spin–orbit coupling. The free electrons' damping isn't calculated, but taken as 0.1 eV. The transitions between bands are smeared by 0.1 eV, and their lifetimes, which would smooth peaks and dips, are left out.", "A reflectance is a flat surface's at normal incidence, and the colour is that of its mirror reflection in daylight. They and ε are means over polarisations. The film is free-standing and has that mean ε, and the sunlight is AM1.5G. The sphere is far smaller than the wavelength, and a value for a range is a mean over photon energy."], "caution": "Some of these results are doubtful; see the notes after them.", "structure": {"cell": {"a": 7.627, "b": 10.451, "c": 7.654}, "sites": [["Ba", "8g", 0.25, 0.0105, 0.25], ["Sr", "4e", 0, 0.25, 0.9766], ["Sn", "4e", 0, 0.25, 0.5057], ["O", "4a", 0, 0, 0]], "relaxed_in": "r²SCAN+rVV10", "starting_structure": "a calculated one, made by putting other elements into a structure from the Materials Project or the Crystallography Open Database and relaxing it with the learned potential PET-OMat"}, "values": {"unscreened_plasma_energy_of_free_electrons_eV": null, "polarisation_of_plasmon_and_onset": "none, as they are those of the mean ε", "lowest_plasmon_eV": null, "interband_onset_eV": null, "reflectance_percent": {"450 nm": 36, "550 nm": 36, "633 nm": 37, "650 nm": 38}, "permittivity_at_633_nm": {"ε1": 5.9, "ε2": 11}, "interband_ε2": {"0.5 eV": 11, "0.75 eV": 9.7, "1 eV": 9.4, "1.25 eV": 9.8, "1.5 eV": 10, "2 eV": 10, "3 eV": 8.8, "5 eV": 5.7}, "colour_CIELAB": {"L*": 67, "a*": 0, "b*": -1, "C*": 1}, "sunlight_absorbed_by_an_opaque_piece_percent": 63, "daylight_through_a_10_nm_film_percent": 40, "width_of_hyperbolic_range_eV": 0.0, "absorption_of_a_small_sphere_in_water_um2_per_um3": {"400 to 700 nm": 17, "700 to 1350 nm": 5.2}, "mean_interband_ε2_from_800_to_2500_nm": 9.8}, "ground_state": {"method": "r²SCAN+rVV10", "program": "dft", "energy_above_hull_meV_per_atom": 24, "magnetic_order": "none"}, "notes_on_the_results": {"notes": ["In this method it is a semimetal, whose few free carriers depend on how the Fermi level is smeared. Their plasma energy comes out about 0.4 eV (0.3 along a, 0.6 along b and 0.2 along c), which is too rough to count as a value, and the plasmon gets none either.", "Up to 8 eV, the mean ε₂ of the transitions between bands has a local peak of 11 at 1.8 eV. It is already over 1 at 0.3 eV, the lowest energy that is looked at, so no onset is given.", "At 633 nm, depending on the polarisation, it reflects 39% along a, 33% along b and 39% along c, a contrast of 7 points by the unrounded values.", "The absorption of a small sphere of it in water has no strong, clear peak between 0.5 and 5 eV, but rises to 80 μm² per μm³ by 5 eV. The sphere's plasmon needs ε₁ near −3.5 and a small ε₂.", "From 6.93 eV to 7.38 eV, ε₁ is negative for one polarisation and positive for another, and that is the widest of several such stretches. But to count as hyperbolic it has to be larger in size than ε₂ in both, and no such range is 0.05 eV wide. Within that stretch it comes nearest at 7.02 eV, where ε is 0.17 + 1.4i along a, −0.32 + 1.8i along b and 0.29 + 1.5i along c.", "The remaining notes are on the crystal's structure and ground state.", "The ground state's bands, in r²SCAN+rVV10, touch or overlap only slightly, and that functional can close a real gap."]}, "run_times": {"this_property": ["r²SCAN+rVV10 single point with independent-particle optics (10 atoms, 192 k-points, 113 empty bands): 60 min on 4 vCPUs (AMD EPYC)."]}}